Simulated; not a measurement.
{"formula": "Ba3CaRu2O9", "space_group": "P-3m1", "property": "electric field gradients and quadrupole couplings", "method": {"name": "r²SCAN", "program": "dft", "known_error": "In our tests on 74 crystals, none a known magnet or with a U, 83 quadrupole couplings lay typically 10% from the measured ones, but small ones can be far off, and in four salts with nearly degenerate d orbitals Fe's Mössbauer splittings were mostly 1.6 to 3 times too large."}, "notes": ["The gradients are for atoms at rest. Vzz is the tensor's principal value of largest size. A coupling is the size of eQVzz/h, for the isotope's tabulated quadrupole moment Q (Stone, IAEA, INDC(NDS)-0833, 2021). A site's number counts its element's sites in the structure's order.", "The gradients are those of the magnetic state, whose order, uneven filling of the orbitals or slight distortion can give a site a gradient or an asymmetry that the structure's symmetry forbids. Where it makes a site's atoms differ, the largest is given. An NQR line leaves out the hyperfine field of that order, which would split it.", "The remaining notes are on the crystal's structure and ground state.", "r²SCAN can choose the wrong magnetic order, or give one to a crystal that really has none."], "caution": "The crystal's structure or ground state is in some doubt; see the notes after the results.", "structure": {"cell": {"a": 5.813, "c": 7.162}, "sites": [["Ba", "1a", 0, 0, 0], ["Ba", "2d", "1/3", "2/3", 0.3287], ["Ca", "1b", 0, 0, 0.5], ["Ru", "2d", "1/3", "2/3", 0.8381], ["O", "3e", 0.5, 0, 0], ["O", "6i", 0.1793, 0.8207, 0.687]], "relaxed_in": "r²SCAN", "starting_structure": "a calculated one from the Materials Project"}, "values": {"sites": {"Ba1": {"Vzz_1e21_V_per_m2": 1.21, "asymmetry": 0.0, "isotope": "137Ba", "quadrupole_coupling_size_MHz": 6.88, "highest_NQR_line_MHz": 3.44}, "Ba2": {"Vzz_1e21_V_per_m2": 0.28, "asymmetry": 0.0, "isotope": "137Ba", "quadrupole_coupling_size_MHz": 1.62, "highest_NQR_line_MHz": 0.81}, "Ca": {"Vzz_1e21_V_per_m2": -0.7, "asymmetry": 0.0, "isotope": "43Ca", "quadrupole_coupling_size_MHz": 0.693, "highest_NQR_line_MHz": 0.149}, "Ru": {"Vzz_1e21_V_per_m2": -0.82, "asymmetry": 0.0, "isotope": "101Ru", "quadrupole_coupling_size_MHz": 9.09, "highest_NQR_line_MHz": 2.73}, "O1": {"Vzz_1e21_V_per_m2": 8.52, "asymmetry": 0.05, "Vzz_axis": "towards a neighbouring Ru", "isotope": "17O", "quadrupole_coupling_size_MHz": 5.28, "highest_NQR_line_MHz": 1.58}, "O2": {"Vzz_1e21_V_per_m2": 7.31, "asymmetry": 0.0, "Vzz_axis": "towards a neighbouring Ru", "isotope": "17O", "quadrupole_coupling_size_MHz": 4.53, "highest_NQR_line_MHz": 1.36}}}, "ground_state": {"method": "r²SCAN", "program": "dft", "energy_above_hull_meV_per_atom": 0, "magnetic_order": "antiferromagnetic"}, "notes_on_the_results": {"notes": ["By Löwdin's projections, O1's p orbital along the axis of Vzz holds 1.53 electrons, and the two across it 1.71 each on average; O2's p orbital along the axis of Vzz holds 1.50 electrons, and the two across it 1.70 each on average. These counts move charge from anions to cations, so they compare only between sites with like neighbours, and to about 0.03 electron. So small an imbalance says little about the gradient.", "The remaining notes are on the crystal's structure and ground state.", "Without a U, the gap in r²SCAN of a compound with moments on an open d shell can be several times too narrow.", "The ground state leaves out spin–orbit coupling, which is strong on Ru, and can change or remove the moments, and with them the order and any gap."]}, "run_times": {"this_property": ["r²SCAN single point with electric field gradients (15 atoms, 243 k-points, spin-polarised): 14 s on 16 vCPUs (AMD EPYC).", "r²SCAN single point (15 atoms, 243 k-points, spin-polarised): 18 s on 16 vCPUs (AMD EPYC).", "Together these used 8.5 vCPU-minutes."]}}